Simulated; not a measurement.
{"formula": "Zr2Ni2Sn", "space_group": "P4/mbm", "property": "Mössbauer parameters", "of": {"nucleus": "119Sn"}, "method": {"name": "r²SCAN", "program": "dft", "known_error": "In our tests its isomer shifts missed 27 measured ones by 0.12 mm/s on average, and its splittings were typically a quarter off, and too large for tin(II)."}, "notes": ["The parameters are for atoms at rest. Velocities are for the γ ray of 23.87 keV. The splitting has the sign of eQVzz, for the excited level's tabulated quadrupole moment Q of −132 mb (Stone, IAEA, INDC(NDS)-0833, 2021).", "The isomer shift is against CaSnO₃ or SnO₂, from the density at the nucleus by a straight line that is fitted to the measured shifts of 27 sites. How well it ranks similar crystals hasn't been tested.", "Spin–orbit coupling is left out, which can move the gradients at and beside Sn. In our tests it moved some heavy elements' by next to nothing, and Bi's in Bi₂Se₃ by over half.", "The remaining notes are on the crystal's structure and ground state.", "A real form can lie above another if it is made at high pressure or temperature. DFT can also misrank two forms, as r²SCAN puts rutile above anatase, and hcp Co above bcc."], "structure": {"cell": {"a": 7.076, "c": 3.411}, "sites": [["Zr", "4g", 0.1693, 0.6693, 0], ["Ni", "4h", 0.3752, 0.8752, 0.5], ["Sn", "2b", 0, 0, 0.5]], "relaxed_in": "r²SCAN", "starting_structure": "a measured one from the Crystallography Open Database"}, "values": {"sites": {"Sn": {"isomer_shift_mm_per_s": 1.51, "quadrupole_splitting_mm_per_s": -0.86, "Vzz_1e21_V_per_m2": 10.4, "asymmetry": 0, "Vzz_axis": "along c"}}}, "ground_state": {"method": "r²SCAN", "program": "dft", "energy_above_hull_meV_per_atom": 46, "magnetic_order": "none"}, "notes_on_the_results": {"notes": ["By Löwdin's projections, Sn's valence shell holds 1.35 s and 3.16 p electrons, of which the p orbital along the axis of Vzz holds 0.95 electrons, and the two across it 1.11 each on average. These counts move charge from anions to cations, so they compare only between sites with like neighbours, and to about 0.03 electron. In our tests an imbalance of under 0.2 electron followed the gradient poorly. In a few test crystals an s electron was worth about +3.6 mm/s of shift, and a p electron −0.4.", "The remaining notes are on the crystal's structure and ground state.", "Another structure of this formula, one from the Materials Project in space group P4_2/mnm, lies 9 meV per atom below the crystal."]}, "run_times": {"this_property": ["r²SCAN single point with electric field gradients (10 atoms, 2,176 k-points): 19 s on 16 vCPUs (AMD EPYC).", "r²SCAN single point with electric field gradients (10 atoms, 1,078 k-points): 29 s on 4 vCPUs (AMD EPYC).", "r²SCAN single point (10 atoms, 500 k-points): 21 s on 4 vCPUs (AMD EPYC).", "Together these used 8.4 vCPU-minutes."]}}